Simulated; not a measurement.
{"step": "Hf(N(CH3)2)(NH3)(Cp)* → Hf(HN(CH3)2)(NH2)(Cp)*", "abbreviations": {"Cp": "cyclopentadienyl, C5H5"}, "face": "HfN(100)", "about": "Part of a network of reactions for the thermal atomic layer deposition of HfN on itself. The slab was cut from the crystal at rev-vdW-DF2's lattice (a = 4.529 Å), and is 6.9 Å thick, with its lowest 50% of atoms held and Hf and N outermost. In rev-vdW-DF2 it had the lowest surface energy of 6 endings with the film's own formula, of 6 low-index faces that aren't polar, each in its smallest cell. In rev-vdW-DF2's tests of this slab with Cl, CO and an adatom, a finer k-mesh than the energies' moved an energy of adsorption by up to 0.02 eV (1.1%), a wider cell (where the site was the same) by 0.01 eV (0.6%), and more held layers by 0.07 eV (3.0%), where the percentages are of those energies' mean size. Its low work function can bring the program's warning of density in the vacuum, but 7.5 Å more vacuum moved the energies of NH₃, NH₂ and Br by at most 0.001 eV (0.1% of their binding). Vibrations are taken on a rigid slab, so by the reduced mass the stretch of a bond to one of its N, other than H's, can be a quarter or more too low.", "method": "Plane-wave PAW DFT in our DFT code. rev-vdW-DF2 made the structures and vibrations, from starts that learned potentials proposed, and r²SCAN+rVV10, optB88-vdW and RPBE are single points on those structures. optB88-vdW is close kin to rev-vdW-DF2, so their agreement shows little, and RPBE has no dispersion, so it binds large fragments too weakly. A star marks what is adsorbed. Each fragment is alone in its cell on a clean face, where a film that grows is crowded and rough. Energies are electronic, with no zero-point energy unless they say so. The slab is Hf60N60, with its lowest 60 atoms held, in a cell of 1.54 nm² by 25 Å, with a dipole correction. Its k-mesh is 2×2 shifted for structures and 3×3 shifted for energies, which are extrapolated from a Gaussian smearing of 0.2 eV. Each energy had a search for lower electronic states. rev-vdW-DF2's also tested for a magnet, and the other methods have spin only where it found one. Wavenumbers are with the slab held still, so by the reduced mass the stretch of a bond to one of its atoms is too low, by up to about half where that atom is much the lighter. Reactants and products are each at their lowest found, and apart, from runs that aren't among those timed here. Atoms count as bonded within 1.22 times the sum of their covalent radii plus 0.1 Å, and hollows of different stacking aren't told apart.", "search": "The learned potential PET-MAD began 18 scans and 40 guesses with the bonds half made, and refined the lowest, which it also tried at 24 other places. Another learned potential climbed from 32 copies of the lowest tops. DFT tried 2 of the lowest paths, and a lower one may exist. Moves between sites and conformers are taken to be faster than the step. One calculator jumped between all these structures, which is the likely cause of any warning on its trajectory's energy.", "known_errors": ["Against 15 barriers of small molecules on Ru, Rh, Ir and NiAl, derived from measurements (three are those of functionals that match molecular beams, one of them RPBE), the mean absolute error was 0.41 eV (46% of the mean size) in rev-vdW-DF2, 0.50 (55%) in r²SCAN+rVV10, 0.35 (39%) in optB88-vdW and 0.16 (18%) in RPBE. On average rev-vdW-DF2 put the 7 from the gas 0.56 eV (77%) too low, the 5 splittings on the surface 0.29 eV (31%) too low and the 3 recombinations 0.28 eV (22%) too high. In rev-vdW-DF2, 29 differences between them of over 0.2 eV (0.87 on average) were 58% off, and 86% had the right sign. So rev-vdW-DF2 missed our pass mark (0.2 eV and 25%, with differences under 50% off and 85% right in sign). RPBE met it. Trends between faces are barely tested. No measured case had a halogen, a precursor or a large ligand, or was on Mo or a silicide.", "In all 26 whole reactions that were checked against tabulated enthalpies (of metal halides, carbonyls and RuO₄), all four methods put the way from the gaseous precursor to the film too far uphill, by a mean 1.6 to 1.9 eV a molecule (47% to 57% of the mean size). Their spread doesn't show this error, and how it's shared among the steps is unknown.", "A random 162 steps were searched again on PET-MAD alone, about three times as hard and from another seed. In rev-vdW-DF2 its top was over 0.1 eV lower (about 14% of a typical barrier) in 24, and that much higher in 11. Only 10 of the lower ones were converged saddles that lead to the products, and those were at most 0.5 eV lower.", "As a test of the program alone, VASP made r²SCAN+rVV10 single points on the same structures for 1099 steps of smaller fragments without spin. Its barriers differed from our DFT code's by a mean 0.004 eV (0.6% of their mean size), and by at most 0.03."], "outcome": "On the lowest proposed path DFT couldn't converge this step's saddle, so the barrier is only an estimate, which may be too high or too low. The top is no stationary point: DFT relaxed it with its reacting coordinates held where PET-MAD's path was highest, and with springs on any other bond within the adsorbate that was about to part. ", "reaction_energy_eV": {"rev-vdW-DF2": -0.18, "r²SCAN+rVV10": -0.12, "optB88-vdW": -0.18, "RPBE": -0.41, "range": "0.29 eV, 130% of their mean size (0.06 eV without RPBE)", "signs": "agree"}, "in_rev-vdW-DF2": {"apart": {"Hf(N(CH3)2)(NH3)(Cp)*": "Hf to 4 Hf and 1 N; N to 1 Hf; C to 1 Hf (×2)", "Hf(HN(CH3)2)(NH2)(Cp)*": "Hf to 4 Hf and 1 N; C to 1 Hf; H to 1 Hf; N to 1 Hf"}, "at_the_top": {"bonds_to_the_slab_Å": {"Hf1–N(s)": [2.25], "Hf1–Hf(s)": [3.12, 3.2, 3.21, 3.34], "C11–Hf(s)": [2.67], "C13–Hf(s)": [2.51], "N21–Hf(s)": [2.38]}, "own_bonds_Å": {"Hf1–N6": 2.29, "C2–N6": 1.46, "N6–C7": 1.45, "Hf1–C11": 2.28, "Hf1–C13": 2.26, "C11–C13": 1.54, "Hf1–C15": 2.38, "C13–C15": 1.48, "Hf1–C17": 2.59, "C15–C17": 1.42, "Hf1–C19": 2.5, "C11–C19": 1.47, "C17–C19": 1.4, "Hf1–N21": 2.56, "Hf1–H23": 2.29, "N21–H23": 1.18}, "bader_charge_e": -0.43, "bader_charges_e": {"Hf1": 1.62, "C2": 0.34, "N6": -1.15, "C7": 0.34, "C11": -0.42, "C13": -0.45, "C15": -0.22, "C17": -0.08, "C19": -0.18, "N21": -1.28}, "work_function_eV": {"clean": 2.87, "with_it": 2.94}, "d_band_centre_of_the_bonded_atoms_when_clean_eV": 1.44, "largest_move_of_a_slab_atom_Å": 0.17, "wavenumbers_cm-1": "580i 55 62 67 81 89 100 131 151 153 170 190 208 229 248 262 277 311 325 355 387 454 492 515 542 640 657 712 720 730 804 826 835 849 901 945 949 1011 1033 1045 1063 1064 1114 1116 1127 1145 1204 1289 1373 1375 1397 1408 1416 1424 1432 1435 1462 1600 1630 2797 2813 2849 2861 2863 2876 2919 2981 3099 3124 3139 3260 3374"}}, "run_times": ["a search for a fragment's poses with the learned potential PET-MAD (144 atoms): 1,385 s on 16 vCPUs (AMD EPYC).", "a search for a step's saddles with the learned potential PET-MAD (144 atoms): 2,633 s on 16 vCPUs (Intel Xeon).", "rev-vdW-DF2 search for a saddle and its ends in our DFT code, with the learned potential PET-MAD choosing the steps (144 atoms): 6,436 s on 16 vCPUs (AMD EPYC).", "rev-vdW-DF2 relaxation of a slab in our DFT code (120 atoms): 125 s on 16 vCPUs (AMD EPYC).", "a run of our DFT code that needed more memory, 5 runs (120 to 144 atoms): 1,107 to 5,154 s each on 16 vCPUs (AMD EPYC, Intel Xeon).", "rev-vdW-DF2 single point on a slab in our DFT code, with a search for lower electronic states, 2 runs (120 to 144 atoms): 739 to 928 s each on 32 vCPUs (AMD EPYC).", "r²SCAN+rVV10 single point on a slab in our DFT code, with a search for lower electronic states, 2 runs (120 to 144 atoms): 542 to 899 s each on 16 vCPUs (AMD EPYC, Intel Xeon).", "optB88-vdW single point on a slab in our DFT code, with a search for lower electronic states, 2 runs (120 to 144 atoms): 219 to 242 s each on 16 vCPUs (AMD EPYC, Intel Xeon).", "RPBE single point on a slab in our DFT code, with a search for lower electronic states, 2 runs (120 to 144 atoms): 162 to 207 s each on 16 vCPUs (AMD EPYC).", "rev-vdW-DF2 single point on a slab in our DFT code, with a search for lower electronic states (120 atoms): 70 s on 16 vCPUs (AMD EPYC).", "searches for saddles and their ends with a learned potential, and not DFT (144 atoms): 18 s on one shared H100.", "rev-vdW-DF2 force constants of an adsorbate by finite differences in our DFT code, 4 runs (144 atoms): 1,501 to 2,945 s each on 32 vCPUs (AMD EPYC)."]}